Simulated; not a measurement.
{"formula": "Na2MgGeSe4", "space_group": "I-42m", "property": "orbital make-up of the electronic states", "method": {"name": "r²SCAN, with Löwdin's projections of the states", "program": "our DFT code", "known_error": "In our tests on 61 crystals, our DFT code and VASP agreed within 0.05 eV on a centre and 1 point on a share nine times in ten, but another choice of orbitals often changes a share by 10 to 60% of itself, and typically moves a centre by 0.1 eV, or by 0.3 for an early metal's d and 0.7 for a metal's p."}, "notes": ["Our DFT code projects the states on free atoms' orbitals, made orthogonal by Löwdin's method, and our own script averages over energy, so counts and shares are approximate.", "A shell's centre is the mean energy of the middle 80% of its filled states, over all its element's atoms, and its marks are the means around their 10% and 90% points. Its count includes its share of the bonds, so a formally empty shell has one too.", "Energies are from the valence-band top, and states are counted down to −17 eV. A shell may have gaps between its marks, so its centre is a mean and needn't be a level. Weight in a distant band can pull a mark far out, and the centre too.", "The shares of the highest filled and the lowest empty state are means over any states that are degenerate with them. Those within 0.3 eV can differ, since a flatter band nearby can outweigh that state.", "The rest of the states lies in shells that aren't named, such as most elements' outer s, or in no orbital, as between the atoms. Most metals' empty p shells aren't projected on, so their neighbours' counts and shares take in part of that weight.", "These states are calculated without spin–orbit coupling, which would split Se 4p.", "The remaining notes are on the crystal's structure and ground state.", "The gap in r²SCAN is typically 20 to 30% too narrow, by our tests."], "values": {"filled_shells": {"Ge 4s": {"electrons_per_atom": 1.3, "centre_eV": -9.15, "lower_mark_eV": -13.5, "upper_mark_eV": -7.0}, "Ge 4p": {"electrons_per_atom": 2.3, "centre_eV": null, "lower_mark_eV": null, "upper_mark_eV": -2.1}, "Se 4p": {"electrons_per_atom": 4.9, "centre_eV": -1.83, "lower_mark_eV": -4.2, "upper_mark_eV": -0.5}}, "shares_within_0.3_eV_of_the_valence_band_top_percent": {"Se 4p": 98, "the rest": 2}, "shares_within_0.3_eV_of_the_conduction_band_bottom_percent": {"Se 4p": 51, "Ge 4s": 34, "the rest": 15}, "shares_of_the_highest_filled_state_percent": {"Se 4p": 100}, "shares_of_the_lowest_empty_state_percent": {"Se 4p": 48, "Ge 4s": 36, "the rest": 17}}, "structure": {"cell": {"a": 7.603, "c": 6.588}, "sites": [["Na", "4c", 0, 0.5, 0], ["Mg", "2a", 0, 0, 0], ["Ge", "2b", 0, 0, 0.5], ["Se", "8i", 0.1735, 0.1735, 0.2775]], "relaxed_in": "r²SCAN", "starting_structure": "a calculated one from the Alexandria database"}, "ground_state": {"method": "r²SCAN", "program": "our DFT code", "energy_above_hull_meV_per_atom": 19, "magnetic_order": "none"}, "notes_on_the_results": {"notes": ["Part of Ge 4p lies far down, among the s bands, which pull its lower mark down to −12.2 eV, and can pull its centre too, which comes out at −5.40 eV, so neither is given as a value."]}, "run_times": {"this_property": ["Our DFT code, r²SCAN single point with density of states (8 atoms, 5×5×5 k-mesh, 11×11×11 k-mesh for the density of states): 26 s on 16 vCPUs (Intel Xeon)."]}}